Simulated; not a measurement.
{"formula": "CaHfO3", "space_group": "R-3c", "property": "refractive index and optical absorption", "method": {"name": "r²SCAN by independent particles, moved to HSE06's gap, without excitons, local fields, phonons or spin–orbit coupling", "program": "dft", "known_error": "In our tests on 54 crystals with direct gaps over 1.2 eV, it missed the refractive index measured below the gap by 3% on average, while Abbe numbers were about a quarter too high, and absorption near the edge was often only half the measured."}, "notes": ["The remaining notes are on the crystal's structure and ground state.", "The gap in r²SCAN is typically 20 to 30% too narrow, by our tests."], "caution": "The crystal's structure or ground state is in some doubt; see the notes after the results.", "structure": {"cell": {"a": 5.673, "c": 13.911}, "sites": [["Ca", "6a", 0, 0, 0.25], ["Hf", "6b", 0, 0, 0], ["O", "18e", 0.4065, 0, 0.25]], "relaxed_in": "r²SCAN", "starting_structure": "a calculated one from the Open Quantum Materials Database"}, "values": {"refractive_index_at_long_wavelengths": 1.95, "electronic_permittivity": 3.81, "refractive_index_at_589_nm": 1.98, "refractive_index_at_589_nm_by_polarisation": {"across c": 2.0, "along c": 1.96}, "birefringence_at_long_wavelengths": 0.039, "birefringence_at_589_nm": 0.04, "abbe_number": 44, "onset_of_direct_absorption_at_1_per_μm_eV": 6.2, "onset_above_band_gap_eV": 0.34, "onset_of_direct_absorption_at_10_per_μm_eV": 6.5, "direct_absorption_at_589_nm_per_μm": 0, "efficiency_of_an_ideal_solar_cell_0.5_μm_thick_by_direct_absorption_percent": 0.0}, "ground_state": {"method": "r²SCAN", "program": "dft", "energy_above_hull_meV_per_atom": 32, "magnetic_order": "none"}, "notes_on_the_results": {"notes": ["Every transition is moved up by 1.04 eV, which makes the least direct gap 5.86 eV, as in HSE06. That is also its band gap.", "The transition across r²SCAN's least direct gap, at Γ, is weak: its Kane energy 2|p|²/m is 0.02 eV, as a mean over polarisations (0.00 across c and 0.07 along c). The first transition at that point whose mean Kane energy is 1 eV or more lies 0.34 eV higher.", "Direct absorption that is under 1 per μm, but can still matter in a thick piece, begins at the least direct gap of 5.86 eV.", "The polarisations' onsets lie close together: their spread, from where one reaches 1 per μm to where all do, is 0.05 eV.", "Up to 13 eV, the mean ε₂, smoothed, has peaks of 6.9 at 8.0 eV and 4.0 at 11.9 eV.", "The onsets share the error of HSE06's gap. In our tests on crystals other than halides to which it gave 4 to 6 eV, HSE06 missed 14 measured band gaps by 0.4 eV on average, nearly always too narrow, and 28 edges of absorption by as much, either way.", "The remaining notes are on the crystal's structure and ground state.", "The crystal lies 32 meV per atom above another structure of this formula, one from the Materials Project in space group Pnma."]}, "run_times": {"this_property": ["HSE06 single point with band energies (10 atoms, 50 k-points, bands at 2 k-points): 12 s on 16 vCPUs (AMD EPYC).", "r²SCAN single point with independent-particle optics, 2 runs (10 atoms, 5×5×5 k-mesh): 8 s (1 k-point for the optics, 39 empty bands) and 6.9 min (50 empty bands) on 4 vCPUs (AMD EPYC).", "Together these used 31 vCPU-minutes."]}}